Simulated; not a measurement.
{"formula": "Li2CeN2", "space_group": "P-3m1", "property": "orbital make-up of the electronic states", "method": {"name": "r²SCAN, with Löwdin's projections of the states", "program": "our DFT code", "known_error": "In our tests on 61 crystals, our DFT code and VASP agreed within 0.05 eV on a centre and 1 point on a share nine times in ten, but another choice of orbitals often changes a share by 10 to 60% of itself, and typically moves a centre by 0.1 eV, or by 0.3 for an early metal's d and 0.7 for a metal's p."}, "notes": ["Our DFT code projects the states on free atoms' orbitals, made orthogonal by Löwdin's method, and our own script averages over energy, so counts and shares are approximate.", "A shell's centre is the mean energy of the middle 80% of its filled states, over all its element's atoms, and its marks are the means around their 10% and 90% points. Its count includes its share of the bonds, so a formally empty shell has one too.", "What a shell has below the lowest energy that is counted, as in the 2s bands of N, O and F, is left out, so its count can be short.", "Energies are from the valence-band top, and states are counted down to −12 eV. A shell may have gaps between its marks, so its centre is a mean and needn't be a level. Weight in a distant band can pull a mark far out, and the centre too.", "The shares of the highest filled and the lowest empty state are means over any states that are degenerate with them. Those within 0.3 eV can differ, since a flatter band nearby can outweigh that state.", "The rest of the states lies in shells that aren't named, such as most elements' outer s, or in no orbital, as between the atoms. Most metals' empty p shells aren't projected on, so their neighbours' counts and shares take in part of that weight.", "The d shell of Ce is wide enough to take in part of the neighbours' states, so its weight in the filled states can be too high.", "These states are calculated without spin–orbit coupling, which would split Ce 4f.", "The remaining notes are on the crystal's structure and ground state.", "The gap in r²SCAN is typically 20 to 30% too narrow, by our tests."], "values": {"filled_shells": {"Ce 5d": {"electrons_per_atom": 1.8, "centre_eV": -2.02, "lower_mark_eV": -4.3, "upper_mark_eV": -0.9}, "Ce 4f": {"electrons_per_atom": 0.9, "centre_eV": -0.9, "lower_mark_eV": -2.1, "upper_mark_eV": -0.4}, "N 2p": {"electrons_per_atom": 4.2, "centre_eV": -1.45, "lower_mark_eV": -2.6, "upper_mark_eV": -0.5}}, "shares_within_0.3_eV_of_the_valence_band_top_percent": {"N 2p": 78, "Ce 4f": 13, "Ce 5d": 1, "the rest": 8}, "shares_within_0.3_eV_of_the_conduction_band_bottom_percent": {"Ce 4f": 95, "Ce 5d": 3, "N 2p": 1, "the rest": 1}, "shares_of_the_highest_filled_state_percent": {"N 2p": 79, "Ce 4f": 15, "the rest": 6}, "shares_of_the_lowest_empty_state_percent": {"Ce 4f": 99, "the rest": 1}}, "structure": {"cell": {"a": 3.575, "c": 5.44}, "sites": [["Li", "2d", "1/3", "2/3", 0.396], ["Ce", "1a", 0, 0, 0], ["N", "2d", "1/3", "2/3", 0.7726]], "relaxed_in": "r²SCAN", "starting_structure": "a calculated one from the Materials Project"}, "ground_state": {"method": "r²SCAN", "program": "our DFT code", "energy_above_hull_meV_per_atom": 0, "magnetic_order": "none"}, "run_times": {"this_property": ["Our DFT code, r²SCAN single point with density of states (5 atoms, 320 k-points, 3,240-point k-mesh for the density of states): 10 s on 4 vCPUs (AMD EPYC)."]}}